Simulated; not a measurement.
{"formula": "BaMn(SO4)2", "space_group": "R-3", "property": "effective masses", "method": {"name": "r²SCAN+U without spin–orbit coupling or phonons, as the bare bands' conductivity masses, averaged over each edge's carriers at 300 K", "program": "The DFT code and BoltzTraP2 26.3.1"}, "notes": ["A carrier's mass is the harmonic mean over directions.", "The distance to the next band is the least at one k-point, among the states within 0.1 eV of the edge.", "A density-of-states mass is that of one band with both spins which would hold as many carriers.", "The moments are held in their order, which a real crystal may have lost at 300 K. Another order, even of nearly the same energy, can halve or double a heavy mass.", "These masses can depend strongly on the U, and with the same U two codes differed by a quarter in one of our tests. Real carriers in such a crystal may hop as small polarons, which are left out.", "Coordinates of k are in the reciprocal axes of the conventional cell.", "The remaining notes are on the crystal's structure and ground state.", "In our tests on oxides of divalent Mn or Ni, the gap in r²SCAN with a U was mostly too narrow, by up to 1.8 eV.", "r²SCAN+U can choose the wrong magnetic order, or give one to a crystal that really has none."], "caution": "Some of these results are doubtful; see the notes after them.", "values": {"electron_mass_mₑ": 0.66, "electron_masses_by_direction_mₑ": {"in the ab plane": 0.65, "along c": 0.69}, "electron_density_of_states_mass_mₑ": 0.38, "effective_density_of_conduction_states_at_300_K_per_cm3": 5.8e+18, "conduction_bottom_at": "Γ", "distance_to_the_next_conduction_band_of_its_spin_eV": 1.61, "distance_to_the_conduction_bottom_of_the_other_spin_eV": 0.18, "hole_mass_mₑ": 4.6, "hole_masses_by_direction_mₑ": {"in the ab plane": 3.2, "along c": 26}, "hole_density_of_states_mass_mₑ": 6.1, "effective_density_of_valence_states_at_300_K_per_cm3": 3.7e+20, "valence_top_at": "zone-boundary point k = (0.5, 0, 0.5)", "distance_to_the_next_valence_band_of_its_spin_eV": 0.1, "distance_to_the_valence_top_of_the_other_spin_eV": 1.29}, "structure": {"cell": {"a": 4.956, "c": 22.233}, "sites": [["Ba", "3a", 0, 0, 0], ["Mn", "3b", 0, 0, 0.5], ["S", "6c", 0, 0, 0.246], ["O", "6c", 0, 0, 0.3129], ["O", "18f", 0.0087, 0.2884, 0.2255]], "relaxed_in": "r²SCAN+U (U = 1.7 eV on Mn)", "starting_structure": "a calculated one from the Alexandria database"}, "ground_state": {"method": "r²SCAN+U", "program": "dft", "energy_above_hull_meV_per_atom": 9, "magnetic_order": "ferromagnetic", "kind_of_order_is_decided_in_this_method": false}, "notes_on_the_results": {"notes": ["The remaining notes are on the crystal's structure and ground state.", "The magnetic order is undecided, since the lowest states are too close to rank with confidence.", "The gap depends on the order: in r²SCAN+U and on the same k-points, another state, with opposed spins and no net moment, has a gap that is 0.26 eV wider."], "on_the_method": {"known_error": "We have no test on magnets or on bands as narrow as its holes', whose masses depend strongly on the functional and the U, and whose real carriers often hop as small polarons."}}, "run_times": {"this_property": ["r²SCAN+U single point with band energies, 5 runs (12 atoms, 256 k-points, spin-polarised): from 10 s (bands at 58 k-points) to 31 s (bands at 320 k-points) on 16 vCPUs (AMD EPYC), summing to 2.0 min.", "BoltzTraP2, band interpolation and Boltzmann transport (12 atoms, 7 bands, 466 irreducible k-points): 7 s on 4 vCPUs (Intel Xeon).", "Together these used 32 vCPU-minutes."]}}